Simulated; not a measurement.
{"formula": "La4Rh2Zn5", "space_group": "P2/m", "property": "orbital make-up of the electronic states", "method": {"name": "r²SCAN, with Löwdin's projections of the states", "program": "our DFT code", "known_error": "In our tests on 61 crystals, our DFT code and VASP agreed within 0.05 eV on a centre and 1 point on a share nine times in ten, but another choice of orbitals often changes a share by 10 to 60% of itself, and typically moves a centre by 0.1 eV, or by 0.3 for an early metal's d and 0.7 for a metal's p."}, "notes": ["Our DFT code projects the states on free atoms' orbitals, made orthogonal by Löwdin's method, and our own script averages over energy, so counts and shares are approximate.", "A shell's centre is the mean energy of the middle 80% of its filled states, over all its element's atoms, and its marks are the means around their 10% and 90% points. Its count includes its share of the bonds, so a formally empty shell has one too.", "In our tests against measurement (in arXiv:1505.05245 and arXiv:2007.11150), r²SCAN put the d states of Zn and Cd 1.6 to 3.2 eV too high.", "Energies are from the Fermi level, and states are counted down to −12 eV, or −17 for La 5d and Zn 3d. A shell may have gaps between its marks, so its centre is a mean and needn't be a level. Weight in a distant band can pull a mark far out, and the centre too.", "Densities of states are of both spins, and are converged to about 5%, except beside narrow peaks and in dips. Those at the Fermi level are averaged over about 0.1 eV, so beside a steep edge they take in its tail.", "The rest of the states lies in shells that aren't named, such as most elements' outer s, or in no orbital, as between the atoms. Most metals' empty p shells aren't projected on, so their neighbours' counts and shares take in part of that weight.", "The d shell of La is wide enough to take in part of the neighbours' states, so its weight in the filled states and at the Fermi level can be too high.", "The f shell of La is empty in the free atom, so its count is mixed in from other states, and its weight in the filled states and at the Fermi level depends much on the projection."], "values": {"filled_shells": {"La 5d": {"electrons_per_atom": 2.5, "centre_eV": -2.02, "lower_mark_eV": -4.7, "upper_mark_eV": -0.3}, "La 4f": {"electrons_per_atom": 0.2, "centre_eV": -1.69, "lower_mark_eV": -3.8, "upper_mark_eV": -0.2}, "Rh 4d": {"electrons_per_atom": 8.4, "centre_eV": -2.53, "lower_mark_eV": -3.5, "upper_mark_eV": -1.4}, "Zn 3d": {"electrons_per_atom": 10.0, "centre_eV": -7.3, "lower_mark_eV": -7.7, "upper_mark_eV": -7.1}}, "states_at_the_fermi_level_per_eV_per_atom": 0.72, "mean_states_per_eV_per_atom_in_ranges_from_the_fermi_level": {"−1.5 to 0 eV": 0.57, "−0.3 to 0 eV": 0.71, "0 to 0.3 eV": 0.65, "0 to 1.5 eV": 0.8}, "shares_at_the_fermi_level_percent": {"La 5d": 50, "Rh 4d": 9, "La 4f": 6, "Zn 3d": 1, "the rest": 34}, "states_at_the_fermi_level_per_eV_per_atom_of_its_element": {"La 5d": 1.0, "La 4f": 0.12, "Rh 4d": 0.37, "Zn 3d": 0.01}}, "structure": {"cell": {"a": 7.064, "b": 3.942, "c": 9.321, "beta": 94.37}, "sites": [["La", "2m", 0.2535, 0, 0.5542], ["La", "2m", 0.3275, 0, 0.1412], ["Rh", "2n", 0.4441, 0.5, 0.3431], ["Zn", "1b", 0, 0.5, 0], ["Zn", "2n", 0.0592, 0.5, 0.2967], ["Zn", "2n", 0.2821, 0.5, 0.8404]], "relaxed_in": "r²SCAN", "starting_structure": "a guess, made by putting other elements into a known structure and scaling its cell"}, "ground_state": {"method": "r²SCAN", "program": "our DFT code", "energy_above_hull_meV_per_atom": 108, "magnetic_order": "none"}, "notes_on_the_results": {"notes": ["Within 1.5 eV of the Fermi level the density of states, per eV and atom and averaged over about 0.1 eV, is highest (0.94) at +1.45 eV. Within 1.5 eV of the Fermi level it is lowest (0.45) at −1.25 eV."]}, "run_times": {"this_property": ["Our DFT code, r²SCAN single point with density of states (11 atoms, 180 k-points, 1,190-point k-mesh for the density of states): 46 s on 16 vCPUs (AMD EPYC)."]}}